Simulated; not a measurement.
{"formula": "K2Mg2Si2O7", "space_group": "P-31m", "property": "lattice thermal conductivity", "of": {"temperature_K": 300}, "method": {"name": "the phonons' Boltzmann equation with three-phonon, four-phonon and isotope scattering, and wave-like tunnelling between branches, on forces from r²SCAN", "program": "The DFT code, phono3py 4.13 and FourPhonon 1.3, with our own scripts for the force constants", "known_error": "In our test of r²SCAN near 300 K on 44 crystals that are bonded in three dimensions, it lay typically 13% above single crystals' measured values and 50% above polycrystals', and one in ten was off by a factor of 2."}, "notes": ["The crystal is taken as perfectly ordered, and any mixing of its elements on one kind of site, as in a solid solution, would usually lower the conductivity, and greatly if their masses differ widely.", "The conductivity is a mean over directions, for the perfect lattice as it is at 0 K, whether or not that survives to this temperature.", "The force constants were fitted to the forces in 88 randomly displaced supercells, with Born charges found by perturbation theory with r²SCAN.", "The strongest bonds set the cubic forces' share, which says little of a loosely held atom.", "The carriers' medians are weighted by the heat that each mode carries, and that of the free path needn't be the product of the other two. These medians follow whichever modes still carry the heat, so more scattering can raise them.", "Branches are counted from the lowest at each wavevector.", "The phonons' mesh has 567 wavevectors, and a listed mode's share of the heat is that of all its equivalent wavevectors together. The modes nearest Γ also stand for the longer waves that the mesh misses, so their shares, and those of the lowest frequencies, depend on the mesh.", "Tunnelling between branches is in the conductivity, and is left out of the shares of the heat and of the medians.", "The grains' walls are taken to scatter every phonon. The values by axis within one grain have the bulk crystal's tunnelling.", "Wavevectors q are in the reciprocal axes of the conventional cell.", "The remaining notes are on the crystal's structure and ground state.", "The gap in r²SCAN is typically 20 to 30% too narrow, by our tests."], "structure": {"cell": {"a": 5.08, "c": 6.591}, "sites": [["K", "2c", "1/3", "2/3", 0], ["Mg", "2d", "1/3", "2/3", 0.5], ["Si", "2e", 0, 0, 0.2574], ["O", "1a", 0, 0, 0], ["O", "6k", 0.3106, 0, 0.319]], "relaxed_in": "r²SCAN", "starting_structure": "a calculated one from the Materials Project"}, "values": {"conductivity_W_per_m_K": 7.0, "conductivity_by_axis_W_per_m_K": {"a": 6.1, "b": 6.1, "c": 9.0}, "isotopically_pure_conductivity_W_per_m_K": 7.1, "conductivity_in_100_nm_grains_W_per_m_K": 5.3, "conductivity_by_axis_within_one_100_nm_grain_W_per_m_K": {"a": 4.5, "b": 4.5, "c": 6.7}, "frequency_below_which_heat_is_carried_in_100_nm_grains_cm-1": {"50%": 141, "90%": 431}, "percent_of_heat_by_the_lowest_three_branches_in_100_nm_grains": 51, "lattice_thermal_diffusivity_mm2_per_s": 2.7, "isochoric_heat_capacity_MJ_per_m3_K": 2.6, "heat_carriers": {"median_free_path_nm": 21, "median_speed_km_per_s": 4.2, "median_lifetime_ps": 4.9, "percent_of_heat_capacity_that_carries_half_the_heat": 1.0}, "frequency_below_which_heat_is_carried_cm-1": {"50%": 102, "90%": 362}, "percent_of_heat_by_frequency_cm-1": {"0 to 50": 8, "50 to 100": 42, "100 to 150": 14, "150 to 200": 9, "200 to 250": 5, "250 to 300": 6, "300 to 350": 5, "350 to 400": 2, "400 to 450": 2, "450 to 500": 3, "over 500": 4}, "percent_of_heat_by_branch": {"1": 13, "2": 26, "3": 24, "4": 2, "5": 2, "6": 3, "7 to 39": 30}, "modes_that_carry_the_most_heat": [{"branch": 2, "at": "q = (1/9, 0, 1/7)", "equivalent_wavevectors": 12, "frequency_cm-1": 62, "speed_km_per_s": 5.3, "lifetime_ps": 18, "percent_of_heat": 7.2}, {"branch": 3, "at": "q = (1/9, 0, 0)", "equivalent_wavevectors": 6, "frequency_cm-1": 69, "speed_km_per_s": 7.8, "lifetime_ps": 14, "percent_of_heat": 7.0}, {"branch": 3, "at": "q = (0, 0, 1/7)", "equivalent_wavevectors": 2, "frequency_cm-1": 69, "speed_km_per_s": 9.3, "lifetime_ps": 26, "percent_of_heat": 5.6}, {"branch": 3, "at": "q = (1/9, 0, 1/7)", "equivalent_wavevectors": 12, "frequency_cm-1": 89, "speed_km_per_s": 7.5, "lifetime_ps": 6.8, "percent_of_heat": 5.3}, {"branch": 2, "at": "q = (1/9, 0, 0)", "equivalent_wavevectors": 6, "frequency_cm-1": 44, "speed_km_per_s": 5.0, "lifetime_ps": 20, "percent_of_heat": 4.2}, {"branch": 1, "at": "q = (1/9, 0, 1/7)", "equivalent_wavevectors": 12, "frequency_cm-1": 51, "speed_km_per_s": 4.7, "lifetime_ps": 11, "percent_of_heat": 3.4}, {"branch": 1, "at": "q = (1/9, 0, 0)", "equivalent_wavevectors": 6, "frequency_cm-1": 35, "speed_km_per_s": 4.1, "lifetime_ps": 17, "percent_of_heat": 2.3}, {"branch": 2, "at": "q = (1/9, 0, 2/7)", "equivalent_wavevectors": 12, "frequency_cm-1": 86, "speed_km_per_s": 4.7, "lifetime_ps": 6.8, "percent_of_heat": 1.7}], "heat_capacity_weighted_anharmonic_linewidth_percent_of_frequency": 1.5, "cubic_forces_at_classical_thermal_displacements_percent_of_harmonic": 14, "four_phonon_percent_of_heat_carrying_phonons_scattering": 7, "tunnelling_percent_of_conductivity": 6}, "ground_state": {"method": "r²SCAN", "program": "dft", "energy_above_hull_meV_per_atom": 12, "magnetic_order": "none"}, "notes_on_the_results": {"notes": ["The conductivity would be 9% higher without four-phonon scattering, and unchanged in the relaxation-time approximation.", "Our own correction for the longest sound waves, which phono3py's mesh samples poorly, gives 14% of the conductivity.", "Tunnelling isn't calculated again for the mean values without four-phonon scattering, with one isotope of each element and in grains, but is held at 0.45 W/(m K).", "By the fitted force constants, the lowest optical mode at Γ is 135 cm⁻¹, moving the atoms mostly along c, with 92% of its kinetic energy on K; and the lowest mode of the waves that double the cell, at A, is 101 cm⁻¹, moving the atoms mostly perpendicular to c, with 80% of its kinetic energy on K and 12% on O.", "A separate calculation of its harmonic spectrum, by frozen waves, found no imaginary mode at its own wavevectors."]}, "run_times": {"this_property": ["Drawing of randomly displaced supercells: 2 s on 4 vCPUs (Intel Xeon).", "r²SCAN single point, 42 runs: from 11 s (39 atoms, 2×2×2 k-mesh) to 26 s (52 atoms, 2×2×2 k-mesh) on 4 vCPUs (AMD EPYC), summing to 11 min.", "r²SCAN single point, 50 runs: from 7 s to 16 s (both of those: 65 atoms, 6 k-points) on 16 vCPUs (AMD EPYC), summing to 9.1 min.", "r²SCAN DFPT permittivity and Born charges with their ground state (13 atoms, 81 k-points, further k-points of its own for the field's response): 11 s on 16 vCPUs (AMD EPYC).", "phono3py and FourPhonon, phonon Boltzmann transport with three-phonon scattering and randomly sampled four-phonon processes, after a fit of force constants to given forces (13 atoms, 567 three-phonon q-points): 2.9 min on 16 vCPUs (Intel Xeon).", "Together these used 4.0 vCPU-hours."]}}